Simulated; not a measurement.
{"title": "CH₃* → CH₃(g), at a surface As atom on InAs(001)-β2(2×4)", "sort": "desorption of a radical", "process": "epitaxy on InAs from the vapour, or its doping, pretreatment or contamination", "equation": "CH₃* → CH₃(g)", "surface": "InAs(001)-β2(2×4): two As dimers on top and one in a trench. It is clean but for the reacting site. The site is the two atoms of one dimer (As and As), of which the first bears CH₃ and the second nothing. The step takes place at the first of those two atoms. That dimer is a top one. In the equation, * marks a group on the surface.", "series": [{"series": "desorption of a radical, as the crystal changes (reaction: CH₃* → CH₃(g); face: (001)-β2(2×4); cover of the other sites: none; other atom's group: nothing; at a surface As atom)", "what_changes": "the crystal", "here": "InAs"}, {"series": "desorption of a radical, as the face changes (reaction: CH₃* → CH₃(g); crystal: InAs; cover of the other sites: none; other atom's group: nothing)", "what_changes": "the face", "here": "(001)-β2(2×4), at a surface As atom"}, {"series": "desorption of a radical, as the reaction changes (crystal: InAs; face: (001)-β2(2×4); cover of the other sites: none; other atom's group: nothing; at a surface As atom)", "what_changes": "the reaction", "here": "CH₃* → CH₃(g)"}, {"series": "desorption of a radical, as the site changes (reaction: CH₃* → CH₃(g); crystal: InAs; face: (001)-β2(2×4); cover of the other sites: none; other atom's group: nothing)", "what_changes": "the site", "here": "at a surface As atom"}], "method": {"slab": "The slab has 7 atomic layers, and was built at the bulk's r²SCAN+rVV10 lattice constants. Its lowest two layers are held, as is the underside's ending of H on three dangling bonds in four. The top's reconstruction and cover were chosen, and weren't tested against others. For this record DFT relaxed all but the 56 held atoms of the slab's 128 (In₄₄As₅₆CH₂₇), in a periodic cell of 17.20 by 17.20 Å at 90° (2.96 nm²) that is 25 Å high.", "dft": "Plane-wave PAW DFT in our DFT code, with a cutoff of 510 eV (around which the plane waves fade out), the single k-point (0.25, 0.25), Gaussian smearing of 0.02 eV and a dipole correction. Each gas is one molecule in a box, at the same cutoff. Structures were converged on r²SCAN+rVV10's own forces, to 0.03 eV/Å unless a doubt says otherwise, by our optimiser, in which a learned potential only chooses the next point. Each energy is then a single point with a search for lower electronic states, magnetic ones included. The values in HSE06-D3(BJ), rev-vdW-DF2 and RPBE are such single points on r²SCAN+rVV10's structures, and not those methods' own minima or saddles. RPBE has no dispersion term, so can put a state that dispersion binds, as it does a large adsorbed molecule, far too high.", "search": "Where a state's sites or forms were searched, that was done with the potential PET-MAD (PET-MAD-S 1.6, learned from r²SCAN without spin), with D3(BJ) added. DFT relaxed the lowest few, and its lowest is given, passing over any that were seen to have split or swapped atoms. A lower form may exist.", "warnings": "The optimiser's points go through the program's interface for dynamics, which can warn of a trajectory's energy whenever the search jumps to an unrelated structure. A real change of electronic state at a given structure shows against its single point, and is then listed as a doubt."}, "known_errors": ["Too few measurements were found to check this sort of step. Against the measured barrier to methyl's desorption from GaAs(001), whose face and coverage needn't be ours, r²SCAN+rVV10 was 0.37 eV too low (19% of its size). On the same structures the error was 0.26 eV (13%) in HSE06-D3(BJ), 0.36 eV (18%) in rev-vdW-DF2, 0.74 eV (38%) in RPBE.", "On our structures, mostly of non-metals, VASP's single points repeated 133 of r²SCAN+rVV10's barriers to 0.008 eV on average (1% of their mean size), and 159 reaction energies to 0.012 eV (1%). A finer k-mesh moved such values by under 0.01 eV on average (under 1%), and by 0.17 eV at most.", "Energies are electronic ones, extrapolated to no smearing, with no zero-point, thermal or entropy terms and no spin–orbit coupling. They hold for this slab and coverage, and the slab's size wasn't varied for this case."], "values": [{"quantity": "desorption energy", "definition": "The energy that it takes to break the As–C bond and carry the radical to the gas, with the surface relaxed before and after. No path between the two was calculated.", "eV": {"r²SCAN+rVV10": 1.53, "HSE06-D3(BJ)": 1.66, "rev-vdW-DF2": 1.64, "RPBE": 1.29}, "agreement": "The slab's 3 methods with dispersion agree on the sign, and span 0.13 eV, or 8% of r²SCAN+rVV10's value. RPBE, without dispersion, has the same sign as r²SCAN+rVV10."}], "states": {"about": "All of these are r²SCAN+rVV10's, unless a key names another method. An atom's number is its place in the cell, and a bonded neighbour is any atom within about 1.3 times the sum of the covalent radii, which at a saddle can be a mere contact. Bader's charges are left out where their basins were doubtful, and on a slab with covalent bonds between like atoms, where their signs can mislead. Löwdin's are on another scale, and are too positive by the electrons that their orbitals miss, as their mean shows. Atoms' moments are Hirshfeld's. A slab's gap and edges are those of the whole thin slab at its k-points, surface states and underside included, so they aren't the material's own. Those points omit Γ, so they can overstate even the slab's gap, and serve only to compare states. Where a molecule has no bound empty level, its LUMO is a state of its box. The dipole is the whole cell's, and is positive where its positive end is on top.", "each": [{"state": "the surface before", "formula": "In₄₄As₅₆CH₂₇", "forms_relaxed_by_dft": 2, "bonded_neighbours_Å": {"As4": "C125 1.97, As6 2.47, In13 2.72, In14 2.74", "C125": "H127 1.09, H128 1.09, H126 1.09, As4 1.97"}, "loewdin_charges_e": {"As4": 0.25, "C125": -0.61, "mean of all atoms": 0.03}, "moments_muB": {"cell": 1.0, "In14": 0.45}, "gap_eV": {"r²SCAN+rVV10": 0.61, "HSE06-D3(BJ)": 0.83}, "band_edges_from_the_vacuum_eV": {"r²SCAN+rVV10": {"highest_filled": -4.72, "lowest_empty": -4.12}, "HSE06-D3(BJ)": {"highest_filled": -4.8, "lowest_empty": -3.97}}, "dipole_e_Å": -0.29, "positions_Å": "As4 8.64 7.50 15.86; As6 8.63 9.94 16.22; In13 6.40 6.68 14.55; In14 10.96 6.59 14.71; C125 8.51 6.92 17.73; H126 8.53 5.83 17.75; H127 9.35 7.31 18.30; H128 7.57 7.28 18.16"}, {"state": "the surface after", "formula": "In₄₄As₅₆H₂₄", "forms_relaxed_by_dft": 2, "bonded_neighbours_Å": {"As4": "As6 2.48, In14 2.59, In13 2.71"}, "loewdin_charges_e": {"As4": -0.12, "mean of all atoms": 0.03}, "gap_eV": {"r²SCAN+rVV10": 1.1, "HSE06-D3(BJ)": 1.47}, "band_edges_from_the_vacuum_eV": {"r²SCAN+rVV10": {"highest_filled": -5.26, "lowest_empty": -4.15}, "HSE06-D3(BJ)": {"highest_filled": -5.45, "lowest_empty": -3.98}}, "dipole_e_Å": -0.65, "positions_Å": "As4 8.64 7.35 16.25; As6 8.64 9.83 16.26; In13 6.55 6.69 14.65; In14 10.19 6.61 14.31"}, {"state": "CH₃ in the gas", "formula": "CH₃", "bonded_neighbours_Å": {"C1": "H4 1.08, H3 1.08, H2 1.08"}, "loewdin_charges_e": {"C1": -0.48, "mean of all atoms": 0.04}, "moments_muB": {"molecule": 1.0, "C1": 0.82}, "homo_lumo_gap_eV": {"r²SCAN+rVV10": 3.84, "HSE06-D3(BJ)": 4.4}}]}, "run_times": ["relaxations with the learned potential PET-MAD and D3(BJ), 2 runs (124 to 128 atoms): 26 to 38 s each on 8 vCPUs (AMD EPYC).", "a run of our DFT code that needed more memory, 2 runs (128 atoms): 1,297 to 2,363 s each on 16 vCPUs (AMD EPYC, Intel Xeon).", "r²SCAN+rVV10 relaxation in our DFT code, with the learned potential PET-MAD choosing the steps, 2 runs (128 atoms): 934 to 3,480 s each on 32 vCPUs (Intel Xeon).", "r²SCAN+rVV10 single point in our DFT code, with a search for lower electronic states, 4 runs (124 to 128 atoms): 246 to 786 s each on 16 vCPUs (AMD EPYC, AMD EPYC 9755, Intel Xeon).", "rev-vdW-DF2 single point in our DFT code, with a search for lower electronic states, 2 runs (124 to 128 atoms): 229 to 423 s each on 16 vCPUs (AMD EPYC, Intel Xeon).", "RPBE single point in our DFT code, with a search for lower electronic states, 2 runs (124 to 128 atoms): 192 to 399 s each on 16 vCPUs (AMD EPYC, Intel Xeon 6975P-C).", "HSE06-D3(BJ) single point in our DFT code, with a search for lower electronic states (128 atoms): 41 s on one H100.", "r²SCAN+rVV10 relaxation in our DFT code, with the learned potential PET-MAD choosing the steps, 2 runs (124 atoms): 174 to 258 s each on 16 vCPUs (AMD EPYC).", "HSE06-D3(BJ) single point in our DFT code, with a search for lower electronic states (124 atoms): 43 s on one H200.", "r²SCAN+rVV10 relaxation of a molecule in our DFT code, with the learned potential PET-MAD choosing the steps (4 atoms): 38 s on 8 vCPUs (AMD EPYC).", "r²SCAN+rVV10 single point of a molecule in our DFT code, with a search for lower electronic states (4 atoms): 19 s on 8 vCPUs (AMD EPYC).", "rev-vdW-DF2 single point of a molecule in our DFT code, with a search for lower electronic states (4 atoms): 12 s on 8 vCPUs (AMD EPYC).", "RPBE single point of a molecule in our DFT code, with a search for lower electronic states (4 atoms): 8 s on 8 vCPUs (AMD EPYC).", "HSE06-D3(BJ) single point of a molecule in our DFT code, with a search for lower electronic states (4 atoms): 12 s on 8 vCPUs (AMD EPYC).", "ωB97M-V single point of a molecule in our DFT code, with a search for lower electronic states (4 atoms): 27 s on 8 vCPUs (AMD EPYC)."]}